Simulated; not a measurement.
{"material": "amorphous SiO₂/largely crystalline HfO₂ with an oxide layer of 75% Ba and 25% Ag", "family": "dipole layers between amorphous silica and largely crystalline hafnia", "design": {"dopant": "Ba", "codopant": "Ag", "share": 25}, "added_cations_1e14_per_cm2": {"Ag": 1.81, "Ba": 5.44}, "method": "Learned potentials made this structure. NEP89 quenched the two films, and PET-MAD relaxed them, and then, with every mass set to 25 u, melted the middle of the stack at 5000 K, held it at 3200 K for 4.5 ps, cooled it to 1400 K in 9 ps and then to 100 K, and relaxed it. r²SCAN at 500 eV (PAW, Γ point, dipole correction) then relaxed it for up to 12 steps, towards 0.12 eV/Å. Atoms tagged 0 stayed where the potentials put them, and those tagged 2 moved as one body. The undoped stacks' and crystalline oxides' values were calculated beforehand in the DFT code, with the same PAW files. A threshold shift is the vacuum step of a blank, which is the same stack with a layer of HfO₂, less this stack's.", "check_against_measurements": "This method missed its check: for six elements, differences between mean shifts were 0.32 V off, where 0.25 was allowed and predicting no change gives 0.44. That supports a large change's direction, and not its size. The other quantities are unchecked. No measured shift was compared for Ag. No measured shift was compared for Ba.", "limits": "There is no silicon channel, gate metal or fixed charge, and the layer was put at the interface by hand. The potentials have no explicit long-range electrostatics. PET-MAD's energies favour large dipoles more than r²SCAN's do, so it probably exaggerates differences between layers. The slab's free faces can set its gap. The melt's height is fixed by an assumed volume for each oxide, which the added thickness mostly repeats.", "note": "This is one small glass. Its step scatters from glass to glass by 0.6 to 1.2 V, depending on the layer, so only the mean of many is a prediction. A state's shares are as the DFT code divides it among the atoms, and another division would give other shares.", "zero_of_the_shifts": "The blank only adds HfO₂ to HfO₂, which should shift nothing, yet its vacuum step lies 0.26 ± 0.05 V from that of the stack with no layer, for an unknown cause. So the zero of these shifts is unsure by about that much, and those from the blank were mostly more negative than the measured ones.", "threshold_shift_of_all_cells_V": {"mean": -1.365, "standard_error": 0.095, "cells": 126, "mean_from_the_stack_with_no_layer": -1.102}, "r2SCAN": {"vacuum_step_hafnia_less_silica_eV": -0.154, "slab_gap_eV": 2.86, "highest_filled_state_shares": {"O": 0.51, "Si": 0.0, "Hf": 0.02, "Ba": 0.01, "Ag": 0.46}, "lowest_empty_state_shares": {"O": 0.56, "Si": 0.13, "Hf": 0.01, "Ba": 0.12, "Ag": 0.18}, "threshold_shift_V": -1.454, "largest_force_left_eV_per_angstrom": 0.098, "dopants": {"Ag": {"effective_coordination_number": 4.09, "oxygen_bond_angstrom": 2.365, "share_of_its_oxygens_on_Si": 0.67, "share_of_its_oxygens_on_Hf": 0.33}, "Ba": {"effective_coordination_number": 4.8, "oxygen_bond_angstrom": 2.634, "share_of_its_oxygens_on_Si": 0.41, "share_of_its_oxygens_on_Hf": 0.64}}, "Si_O_Si_bridges": 43, "oxygens_on_one_Si": 10, "O_O_bonds": 0}, "structure_from_the_learned_potentials": {"cell_angstrom": [10.5, 10.5, 29.0], "elements": "O O O Si O Si O Si O O O Si Si O Si O Si O O Si O O O Si Si O O O Si Si O Si O Si O Si O Si O Si O O Si O Si O O O O Si O O O O O O O O O O Si O Si O Si O O O O O Si O Hf Hf O Hf O O O O O O Hf O Hf Hf O Hf O Hf O O O O O Hf Hf Hf O O Hf O Hf O O O O Hf Hf O O O Hf O O O Hf O O Hf O O O Hf O O O O O O Hf O Hf O O O Hf O O Hf O O Hf O Ba Ag O Ba Ag Ba Ba O O O O Ba O O Ba", "tags": "111010011010001111101001000000111001010101100100101101010011110010001110222112122122121111221112111212121121212122121122212221212111212212121221111111111111111", "positions_angstrom": [[2.447, 6.014, 9.759], [4.084, 2.393, 11.686], [4.38, 0.567, 9.59], [3.048, 6.274, 8.277], [5.763, 5.759, 9.603], [3.704, 4.766, 5.812], [3.866, 1.414, 7.323], [4.578, 0.907, 11.137], [10.114, 1.56, 13.684], [5.513, 8.206, 5.198], [7.212, 5.786, 11.879], [8.765, 9.824, 6.13], [5.03, 0.634, 8.139], [2.208, 0.648, 5.374], [2.362, 9.506, 11.452], [6.181, 0.884, 11.379], [5.672, 7.258, 8.858], [8.476, 10.052, 13.133], [8.25, 1.685, 9.76], [8.962, 6.721, 6.321], [9.598, 6.454, 17.691], [8.94, 5.704, 7.601], [10.147, 10.12, 5.286], [2.042, 6.306, 11.311], [7.987, 1.631, 8.117], [7.657, 6.452, 5.351], [0.04, 3.918, 8.758], [5.44, 9.821, 7.248], [5.764, 9.775, 5.641], [8.961, 4.293, 8.398], [2.25, 9.624, 17.997], [0.697, 1.536, 12.471], [0.684, 1.302, 8.91], [3.611, 1.467, 5.722], [2.461, 5.691, 5.209], [3.64, 9.544, 16.991], [8.666, 0.412, 7.32], [7.237, 2.082, 10.997], [1.766, 6.825, 7.456], [0.761, 10.149, 8.946], [6.324, 6.992, 7.395], [8.265, 4.686, 9.779], [2.774, 3.386, 11.674], [6.371, 1.542, 8.19], [6.106, 6.777, 5.789], [7.58, 1.283, 14.812], [8.414, 3.063, 7.468], [5.112, 5.533, 5.386], [2.047, 9.691, 9.883], [1.471, 6.856, 5.847], [6.32, 8.38, 9.734], [10.006, 9.348, 9.52], [4.819, 0.511, 5.046], [1.865, 2.646, 12.845], [8.879, 8.308, 6.726], [2.893, 4.998, 12.06], [3.632, 4.993, 7.433], [3.628, 3.132, 5.4], [3.775, 10.222, 11.905], [0.005, 2.281, 11.171], [8.513, 1.088, 13.5], [8.048, 2.245, 12.396], [1.202, 9.896, 5.792], [1.726, 8.403, 5.312], [6.832, 5.002, 10.555], [1.096, 9.805, 7.396], [4.09, 7.516, 8.476], [7.354, 10.024, 5.313], [6.379, 3.429, 10.759], [2.133, 3.229, 10.191], [0.668, 2.698, 9.709], [10.402, 6.494, 5.58], [4.15, 9.39, 23.52], [9.407, 9.385, 23.532], [5.297, 0.637, 23.954], [3.244, 9.306, 19.929], [7.22, 5.769, 18.443], [0.371, 2.385, 22.136], [10.049, 9.429, 18.109], [5.622, 5.889, 22.135], [5.293, 4.14, 23.95], [7.066, 7.704, 20.247], [4.146, 5.887, 23.52], [8.153, 2.385, 21.95], [5.776, 0.698, 18.606], [1.488, 0.637, 22.418], [7.05, 4.072, 20.297], [0.492, 7.654, 18.551], [1.883, 4.129, 20.229], [8.553, 5.837, 19.908], [0.374, 9.387, 22.137], [8.148, 5.889, 21.949], [1.785, 0.537, 20.32], [9.555, 4.174, 19.711], [4.301, 0.616, 19.958], [1.483, 7.636, 22.414], [5.832, 4.121, 18.56], [3.158, 2.46, 19.766], [4.648, 5.874, 18.215], [2.857, 0.642, 23.893], [0.61, 0.64, 18.684], [0.05, 7.632, 23.948], [3.155, 5.832, 19.777], [5.292, 7.638, 23.951], [4.291, 7.562, 20.126], [7.014, 0.636, 20.301], [8.111, 0.638, 23.911], [5.869, 7.486, 18.6], [4.147, 2.387, 23.522], [3.44, 8.459, 15.876], [2.896, 5.884, 21.931], [1.716, 7.84, 20.241], [1.484, 4.135, 22.415], [2.902, 9.398, 21.933], [1.983, 2.057, 18.198], [5.628, 9.39, 22.141], [8.516, 2.398, 19.805], [4.656, 2.48, 18.179], [2.853, 4.138, 23.889], [9.405, 2.383, 23.532], [0.368, 5.884, 22.132], [9.602, 7.627, 20.027], [8.108, 7.638, 23.906], [6.738, 4.138, 22.432], [0.05, 4.134, 23.95], [1.92, 6.259, 18.207], [2.9, 2.385, 21.932], [9.6, 0.594, 20.152], [2.854, 7.639, 23.883], [9.784, 2.018, 18.148], [8.444, 9.441, 19.833], [6.459, 7.476, 16.673], [9.402, 5.883, 23.531], [7.194, 9.636, 18.254], [8.107, 4.136, 23.906], [8.157, 9.395, 21.95], [7.992, 5.721, 16.388], [0.054, 0.634, 23.953], [4.645, 9.153, 18.286], [6.742, 0.638, 22.435], [4.494, 0.375, 16.618], [5.627, 2.387, 22.142], [6.737, 7.638, 22.432], [8.175, 6.756, 14.756], [4.749, 6.562, 15.17], [0.015, 7.161, 9.274], [1.254, 0.008, 12.222], [5.278, 2.306, 15.273], [8.594, 2.4, 16.362], [9.291, 4.912, 13.138], [8.211, 8.45, 11.231], [9.279, 4.395, 15.698], [4.362, 4.155, 20.005], [2.484, 7.876, 11.786], [0.477, 6.166, 11.558], [0.646, 4.148, 17.51], [7.11, 2.318, 18.314], [6.269, 4.454, 16.37], [8.208, 9.162, 15.782]]}, "structure_after_r2SCAN": {"cell_angstrom": [10.5, 10.5, 29.0], "elements": "O O O Si O Si O Si O O O Si Si O Si O Si O O Si O O O Si Si O O O Si Si O Si O Si O Si O Si O Si O O Si O Si O O O O Si O O O O O O O O O O Si O Si O Si O O O O O Si O Hf Hf O Hf O O O O O O Hf O Hf Hf O Hf O Hf O O O O O Hf Hf Hf O O Hf O Hf O O O O Hf Hf O O O Hf O O O Hf O O Hf O O O Hf O O O O O O Hf O Hf O O O Hf O O Hf O O Hf O Ba Ag O Ba Ag Ba Ba O O O O Ba O O Ba", "tags": "111010011010001111101001000000111001010101100100101101010011110010001110222112122122121111221112111212121121212122121122212221212111212212121221111111111111111", "positions_angstrom": [[2.515, 5.941, 9.742], [4.096, 2.371, 11.656], [4.392, 0.56, 9.586], [3.048, 6.274, 8.277], [5.727, 5.707, 9.556], [3.704, 4.766, 5.812], [3.866, 1.414, 7.323], [4.601, 0.884, 11.136], [10.167, 1.446, 13.577], [5.513, 8.206, 5.198], [7.062, 5.689, 11.909], [8.765, 9.824, 6.13], [5.03, 0.634, 8.139], [2.208, 0.648, 5.374], [2.417, 9.462, 11.397], [6.2, 0.864, 11.368], [5.675, 7.233, 8.871], [8.395, 10.114, 12.968], [8.269, 1.684, 9.747], [8.962, 6.721, 6.321], [10.534, 7.081, 16.871], [8.94, 5.704, 7.601], [10.147, 10.12, 5.286], [2.061, 6.287, 11.257], [7.987, 1.631, 8.117], [7.657, 6.452, 5.351], [0.04, 3.918, 8.758], [5.44, 9.821, 7.248], [5.764, 9.775, 5.641], [8.961, 4.293, 8.398], [3.059, 9.899, 17.544], [0.741, 1.47, 12.379], [0.734, 1.305, 8.843], [3.611, 1.467, 5.722], [2.461, 5.691, 5.209], [4.462, 9.852, 16.534], [8.666, 0.412, 7.32], [7.234, 2.06, 10.967], [1.766, 6.825, 7.456], [0.796, 10.156, 8.943], [6.324, 6.992, 7.395], [8.25, 4.7, 9.782], [2.784, 3.356, 11.633], [6.371, 1.542, 8.19], [6.106, 6.777, 5.789], [7.873, 1.363, 14.868], [8.414, 3.063, 7.468], [5.112, 5.533, 5.386], [2.104, 9.681, 9.831], [1.471, 6.856, 5.847], [6.386, 8.288, 9.782], [10.044, 9.376, 9.538], [4.819, 0.511, 5.046], [1.868, 2.596, 12.774], [8.879, 8.308, 6.726], [2.839, 4.963, 12.037], [3.632, 4.993, 7.433], [3.628, 3.132, 5.4], [3.822, 10.167, 11.873], [0.026, 2.229, 11.101], [8.531, 1.114, 13.429], [8.035, 2.296, 12.367], [1.202, 9.896, 5.792], [1.726, 8.403, 5.312], [6.774, 4.958, 10.532], [1.096, 9.805, 7.396], [4.09, 7.516, 8.476], [7.354, 10.024, 5.313], [6.352, 3.377, 10.673], [2.16, 3.202, 10.143], [0.698, 2.682, 9.656], [10.402, 6.494, 5.58], [5.114, 9.749, 23.096], [10.37, 9.744, 23.108], [6.26, 0.996, 23.53], [4.137, 9.644, 19.491], [8.177, 6.149, 17.998], [1.334, 2.744, 21.712], [10.888, 9.832, 17.744], [6.586, 6.248, 21.711], [6.256, 4.498, 23.525], [8.008, 8.051, 19.841], [5.11, 6.245, 23.095], [9.116, 2.744, 21.525], [6.656, 1.054, 18.125], [2.452, 0.996, 21.994], [7.983, 4.461, 19.879], [1.414, 8.032, 18.032], [2.804, 4.481, 19.806], [9.438, 6.168, 19.533], [1.337, 9.745, 21.713], [9.112, 6.247, 21.524], [2.719, 0.914, 19.881], [10.458, 4.546, 19.189], [5.224, 0.968, 19.478], [2.446, 7.994, 21.99], [6.732, 4.508, 18.151], [4.052, 2.823, 19.324], [5.565, 6.25, 17.848], [3.82, 1.0, 23.469], [1.487, 1.019, 18.273], [1.014, 7.99, 23.523], [4.065, 6.197, 19.354], [6.256, 7.996, 23.527], [5.226, 7.941, 19.733], [7.952, 0.986, 19.851], [9.074, 0.996, 23.487], [6.779, 7.862, 18.192], [5.111, 2.745, 23.098], [4.309, 8.815, 15.368], [3.859, 6.242, 21.506], [2.636, 8.2, 19.797], [2.448, 4.494, 21.991], [3.865, 9.756, 21.508], [2.856, 2.43, 17.753], [6.592, 9.749, 21.716], [9.419, 2.742, 19.359], [5.526, 2.889, 17.708], [3.817, 4.497, 23.464], [10.368, 2.741, 23.108], [1.331, 6.243, 21.708], [10.526, 7.903, 19.484], [9.071, 7.996, 23.481], [7.702, 4.496, 22.007], [1.013, 4.493, 23.526], [2.784, 6.568, 17.804], [3.864, 2.743, 21.507], [10.525, 0.977, 19.76], [3.817, 7.998, 23.459], [10.623, 2.337, 17.674], [9.361, 9.803, 19.407], [7.385, 7.84, 16.26], [10.366, 6.242, 23.107], [8.039, 9.933, 17.869], [9.07, 4.495, 23.481], [9.12, 9.753, 21.525], [8.81, 6.123, 15.927], [1.018, 0.993, 23.528], [5.476, 9.439, 17.805], [7.706, 0.997, 22.01], [5.222, 0.752, 16.264], [6.59, 2.746, 21.717], [7.701, 7.997, 22.008], [8.655, 6.946, 14.14], [5.884, 7.093, 14.438], [0.035, 7.198, 9.175], [1.294, -0.056, 12.16], [5.745, 2.804, 15.039], [9.23, 2.854, 15.871], [9.449, 4.782, 12.818], [8.367, 8.298, 11.295], [10.085, 4.756, 15.246], [5.276, 4.503, 19.592], [2.517, 7.841, 11.728], [0.477, 6.218, 11.356], [1.48, 4.498, 17.034], [7.964, 2.686, 17.926], [7.119, 4.833, 15.971], [9.235, 9.428, 15.558]]}, "run_times": ["melt and quench of 2 cells with the learned potential PET-MAD, 64 runs (159 atoms): 2,078 to 5,082 s each on 4 vCPUs (AMD EPYC, Intel Xeon).", "r²SCAN relaxation, 126 runs (159 atoms): 127 to 819 s each on 16 vCPUs (AMD EPYC, Intel Xeon).", "HSE06 single point, 4 runs (159 atoms): 568 to 1,014 s each on 16 vCPUs (AMD EPYC, Intel Xeon)."]}